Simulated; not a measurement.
{"formula": "Ti4Nb4Al", "space_group": "Fmmm", "property": "plasma frequency and Fermi velocity", "method": {"name": "r²SCAN", "program": "The DFT code and BoltzTraP2 26.3.1", "known_error": "In our tests on 28 metals, its plasma frequencies missed the measured ones by 13% in the median and were mostly too high, most of all in the magnets Fe and FeSn, at 1.7 and 2.6 times the measured."}, "notes": ["BoltzTraP2 interpolated the bands from 2034 irreducible k-points. The sums over the Fermi surface are at 300 K, without spin–orbit coupling. The plasma frequency is Drude's, unscreened. All electrons are taken to have one mean free path λ, which isn't calculated. Correlations that make electrons heavier are left out.", "These are the figures of the magnetic order that is given, and can change much with that order.", "The remaining notes are on the crystal's structure and ground state.", "r²SCAN can give a metal moments that are too large, or that the real one lacks, and can choose the wrong order."], "values": {"plasma_frequency_eV": 2.32, "rms_fermi_velocity_1e5_m_per_s": 1.93, "resistivity_times_mean_free_path_1e-16_ohm_m2": 19.3, "lowest_plasma_frequency_eV": 1.74, "highest_plasma_frequency_eV": 2.74, "resistivity_times_mean_free_path_along_best_axis_1e-16_ohm_m2": 15.2, "resistivity_times_mean_free_path_along_worst_axis_1e-16_ohm_m2": 31.1}, "structure": {"cell": {"a": 4.585, "b": 9.699, "c": 14.239}, "sites": [["Ti", "8h", 0, 0.3293, 0], ["Ti", "8i", 0, 0, 0.3302], ["Nb", "16m", 0, 0.1686, 0.1652], ["Al", "4a", 0, 0, 0]], "relaxed_in": "r²SCAN", "starting_structure": "a calculated one from the Alexandria database"}, "ground_state": {"method": "r²SCAN", "program": "dft", "energy_above_hull_meV_per_atom": 84, "magnetic_order": "antiferromagnetic"}, "notes_on_the_results": {"notes": ["The plasma frequency is 2.74 eV along b, 2.38 along a and 1.74 along c, with a root mean square of 2.32. On their own k-mesh, these sums have 0.98 states per eV and atom at the Fermi level.", "The resistivity times λ is 15.2 × 10⁻¹⁶ Ω m² along b, 17.4 along a and 31.1 along c, with a harmonic mean of 19.3."]}, "run_times": {"this_property": ["r²SCAN single point with band energies, 14 runs (18 atoms, 324 k-points, spin-polarised): from 45 s (bands at 50 k-points) to 99 s (bands at 407 k-points) on 16 vCPUs, summing to 17 min.", "BoltzTraP2, band interpolation and Boltzmann transport, 5 runs (18 atoms): from 5 s (26 bands, 50 irreducible k-points) to 31 s (28 bands, 2,034 irreducible k-points) on 4 vCPUs (Intel Xeon), summing to 59 s.", "Together these used 4.7 vCPU-hours."]}}